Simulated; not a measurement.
{"material": "amorphous Si₆₃N₃₇ at 2.671 g/cm³", "family": "covalent amorphous films", "design": {"base": "Si", "second": "N", "second_percent": 37, "third": null, "third_percent": 0, "fourth": null, "fourth_percent": 0, "packing": 99}, "nominal_atomic_percent": {"N": 37.0, "Si": 63.0}, "method": "One cell of this glass, which learned potentials quenched from the melt and DFT then relaxed. One cell's values scatter about the glass's. Springs hindered gas molecules from forming while it was hot, and where there is Si they also hinder any O from bonding to C or H. The density is an input. So fast a quench leaves far more dangling bonds than a real film has, and the composition may really crystallise or unmix. VASP then calculated the cells in r²SCAN+rVV10 at one k-point, without spin. A cell counts as relaxed if no force is over 0.15 eV/Å. A learned potential proposes how the ions follow a strain or a field, and directions in which it slides are pinned. That can leave one cell's modulus a fifth too high. The moduli are Voigt's averages, an upper bound. Neighbours are counted within 0.4 Å of the sum of their covalent radii but not across four-membered rings, and their means are over the atoms other than hydrogen. The mean bond length averages each kind of bond's median, and leaves out bonds to hydrogen. The formation energy is from the elements' crystals and molecules, whose runs had their own cutoff and k-meshes, with no correction. The electrons' responses are plain r²SCAN's. The spectrum is of independent electrons on a finer mesh, with the empty bands raised by HSE06's shift. The index is at 633 nm, from ε∞ in a finite field, with that spectrum's dispersion. A defect's absorption can pull a cell's index below √ε∞.", "check_against_measurements": {"summary": "Against measurements on deposited films, at their measured densities, this method's mean error, and its root-mean-square error in a change, were: Young's modulus 15% high and 31% (9 cases, and 4 with no value); index 31% high and 76% (10 cases, and 7 with no value); dielectric constant κ 4% low and 23% (13 cases, and 1 with no value). Over amorphous materials of all sorts, they were 1% high and 2% for 50 bond lengths, and 1% high and 13% for 53 coordination numbers. The index did no better than predicting no change. No formation energy or thermal conductivity was compared.", "properties": {"Young's modulus": {"bar": "missed, with an error in a change of 31%, against a bar of 22% and 143% for predicting no change", "least_change_taken_as_resolved": "37%"}, "dielectric constant κ": {"bar": "missed, with an error in a change of 23%, against a bar of 15% and 40% for predicting no change", "least_change_taken_as_resolved": "27%"}, "mean bond length": {"bar": "missed, with an error in a change of 2.7% among films, against a bar of 2% and 22% for predicting no change", "least_change_taken_as_resolved": "4%"}, "mean coordination number": {"bar": "missed, with an error in a change of 13% (15% among films), against a bar of 10% and 69% for predicting no change", "least_change_taken_as_resolved": "17%"}}, "failed": {"refractive index": "an error in a change of 76%, against a bar of 3.5% and 18% for predicting no change"}}, "atoms_in_the_cell": {"N": 38, "Si": 64}, "density_g_per_cm3": 2.671, "youngs_modulus_gpa": 170.224, "mean_coordination": 3.608, "mean_bond_length_angstrom": 1.993, "formation_energy_ev_per_atom": -0.568, "pressure_gpa": -1.635, "bulk_modulus_gpa": 111.347, "shear_modulus_gpa": 68.352, "hse06_gap_between_levels_at_gamma_ev": 0.584, "failures": ["It gave no response to a field. Its ε∞ was very uneven or far too large, as a level in the gap can make it, and is left out."], "structure_from_the_learned_potential": {"cubic_cell_side_angstrom": 11.314, "positions_angstrom": {"N": [[0.578, 4.08, 7.024], [7.968, 8.363, 3.843], [1.504, 5.958, 4.999], [6.765, 7.522, 1.408], [10.091, 6.216, 7.408], [1.83, 8.371, 7.861], [6.372, 8.866, 5.981], [6.244, 6.097, 3.728], [5.187, 8.71, 3.384], [10.205, 7.628, 9.77], [0.863, 5.943, 9.144], [9.403, 4.013, 5.992], [2.868, 3.504, 5.484], [9.985, 6.173, 4.402], [2.351, 3.465, 2.535], [5.213, 4.836, 6.095], [3.353, 7.103, 9.729], [0.35, 3.561, 4.381], [2.509, 1.222, 3.999], [3.915, 7.949, 0.991], [4.3, 10.589, 5.125], [10.326, 3.952, 9.375], [5.055, 3.661, 3.732], [5.381, 1.832, 5.785], [1.153, 7.686, 0.031], [3.244, 10.479, 2.069], [2.47, 8.297, 3.534], [7.093, 11.115, 4.311], [8.027, 8.124, 8.215], [10.393, 9.009, 7.158], [2.623, 5.399, 0.483], [2.915, 5.688, 7.37], [5.463, 6.983, 7.891], [0.54, 5.518, 2.329], [3.469, 5.87, 3.09], [3.998, 7.436, 5.556], [5.119, 1.057, 3.033], [7.651, 6.307, 6.15]], "Si": [[8.461, 4.475, 0.912], [1.368, 9.358, 4.401], [9.398, 7.503, 3.315], [5.99, 9.937, 10.633], [5.46, 1.337, 10.386], [10.361, 0.228, 3.185], [10.766, 0.74, 5.559], [4.589, 3.383, 5.359], [1.086, 1.177, 9.275], [6.585, 3.012, 8.979], [8.811, 1.021, 10.198], [2.449, 2.331, 1.216], [6.541, 7.689, 3.11], [5.493, 0.477, 4.626], [9.419, 8.666, 10.934], [8.778, 3.398, 10.061], [3.494, 0.792, 2.577], [5.036, 5.17, 2.901], [8.001, 0.466, 2.864], [2.243, 5.108, 2.121], [2.77, 7.082, 0.037], [1.355, 0.164, 7.059], [8.002, 3.305, 5.229], [0.056, 6.623, 10.524], [4.875, 8.9, 5.105], [9.411, 10.356, 6.498], [2.201, 6.789, 8.491], [6.667, 5.244, 5.191], [0.744, 9.133, 6.722], [4.418, 6.223, 6.738], [6.887, 7.579, 7.078], [8.136, 2.796, 2.91], [2.693, 3.942, 10.776], [6.825, 1.969, 6.841], [5.533, 7.9, 0.244], [9.275, 5.745, 5.973], [10.912, 9.29, 2.922], [0.364, 1.059, 1.307], [2.038, 10.729, 0.824], [7.81, 9.495, 9.316], [1.982, 2.882, 4.11], [5.833, 2.593, 2.623], [0.388, 9.112, 0.655], [10.903, 4.949, 0.891], [2.629, 11.208, 5.126], [7.68, 9.615, 5.038], [4.967, 4.322, 10.035], [5.89, 4.189, 0.889], [0.176, 5.326, 4.006], [8.433, 6.968, 1.134], [11.051, 5.008, 8.211], [10.887, 0.016, 10.664], [5.035, 6.644, 9.562], [8.084, 0.189, 8.069], [0.34, 3.263, 10.424], [2.856, 6.862, 4.355], [3.724, 8.866, 2.463], [3.076, 0.401, 10.274], [1.963, 4.775, 6.249], [2.537, 9.882, 8.468], [4.728, 10.768, 8.837], [7.18, 0.31, 0.494], [10.885, 3.163, 5.88], [9.716, 7.726, 8.133]]}}, "structure_relaxed_by_dft": {"cubic_cell_side_angstrom": 11.314, "positions_angstrom": {"N": [[0.566, 4.069, 7.019], [7.98, 8.355, 3.833], [1.509, 5.955, 5.003], [6.737, 7.481, 1.413], [10.093, 6.208, 7.407], [1.765, 8.275, 7.808], [6.377, 8.85, 5.971], [6.229, 6.1, 3.742], [5.188, 8.711, 3.39], [10.194, 7.603, 9.774], [0.848, 5.895, 9.161], [9.396, 4.01, 5.98], [2.863, 3.5, 5.48], [9.991, 6.183, 4.402], [2.355, 3.489, 2.53], [5.204, 4.847, 6.086], [3.306, 7.156, 9.71], [0.354, 3.563, 4.378], [2.538, 1.236, 4.002], [3.905, 7.968, 0.989], [4.3, 10.593, 5.125], [10.327, 3.92, 9.385], [5.04, 3.666, 3.73], [5.398, 1.844, 5.782], [1.12, 7.721, 0.012], [3.263, 10.499, 2.059], [2.487, 8.322, 3.547], [7.104, 11.099, 4.315], [8.028, 8.117, 8.213], [10.381, 9.015, 7.153], [2.603, 5.446, 0.471], [2.918, 5.651, 7.382], [5.458, 6.989, 7.9], [0.536, 5.527, 2.331], [3.458, 5.893, 3.086], [3.996, 7.431, 5.562], [5.152, 1.062, 3.034], [7.65, 6.303, 6.153]], "Si": [[8.479, 4.371, 0.953], [1.374, 9.38, 4.38], [9.405, 7.489, 3.286], [5.967, 9.943, 10.641], [5.6, 1.339, 10.326], [10.379, 0.159, 3.173], [10.737, 0.722, 5.561], [4.586, 3.389, 5.357], [1.182, 1.171, 9.262], [6.59, 3.092, 8.992], [8.834, 0.992, 10.157], [2.467, 2.344, 1.212], [6.534, 7.681, 3.114], [5.513, 0.474, 4.635], [9.344, 8.602, 10.921], [8.773, 3.37, 10.07], [3.523, 0.808, 2.584], [5.021, 5.181, 2.898], [8.034, 0.437, 2.876], [2.239, 5.134, 2.112], [2.738, 7.13, 0.033], [1.332, 0.147, 7.048], [7.994, 3.297, 5.224], [0.048, 6.602, 10.534], [4.871, 8.9, 5.11], [9.378, 10.345, 6.513], [2.169, 6.738, 8.483], [6.66, 5.242, 5.19], [0.736, 9.089, 6.681], [4.41, 6.22, 6.75], [6.884, 7.579, 7.081], [8.144, 2.759, 2.935], [2.674, 3.979, 10.781], [6.83, 1.994, 6.86], [5.527, 7.93, 0.252], [9.274, 5.747, 5.966], [10.959, 9.244, 2.864], [0.384, 1.067, 1.31], [2.097, 10.796, 0.769], [7.773, 9.473, 9.326], [1.985, 2.888, 4.098], [5.854, 2.608, 2.634], [0.388, 9.208, 0.571], [10.894, 4.931, 0.899], [2.635, 11.226, 5.138], [7.689, 9.597, 5.037], [4.957, 4.382, 10.043], [5.927, 4.216, 0.9], [0.179, 5.328, 4.009], [8.389, 6.914, 1.116], [11.03, 4.984, 8.214], [10.93, 0.067, 10.625], [4.996, 6.676, 9.571], [8.027, 0.181, 8.061], [0.396, 3.279, 10.417], [2.849, 6.875, 4.359], [3.73, 8.886, 2.462], [3.228, 0.633, 10.342], [1.959, 4.76, 6.251], [2.367, 9.687, 8.696], [4.672, 10.811, 8.895], [7.226, 0.271, 0.477], [10.878, 3.159, 5.873], [9.718, 7.722, 8.13]]}}, "run_times": ["melt and quenches on learned NEPs in LAMMPS, and an anneal on PET-MAD-S 1.6, 6 runs (98 to 102 atoms): 4,674 to 4,958 s each on 4 vCPUs (AMD EPYC).", "r²SCAN+rVV10 relaxation in VASP, 6 runs (98 to 102 atoms): 471 to 1,200 s each on 16 vCPUs (AMD EPYC).", "r²SCAN response to a field in VASP, with no result: 6,790 s on 16 vCPUs (AMD EPYC).", "r²SCAN+rVV10 elastic constants in VASP, 6 runs (98 to 102 atoms): 605 to 1,101 s each on 16 vCPUs (AMD EPYC, Intel Xeon).", "HSE06 levels in VASP, 4 runs (98 to 102 atoms): 133 to 180 s each on 16 vCPUs (AMD EPYC).", "r²SCAN optical spectrum in VASP, 4 runs (98 to 102 atoms): 395 to 586 s each on 16 vCPUs (AMD EPYC).", "r²SCAN response to a field in VASP, 3 runs (98 to 102 atoms): 843 to 2,887 s each on 16 vCPUs (AMD EPYC).", "r²SCAN+rVV10 force constants in VASP, 3 runs (98 to 102 atoms): 454 to 840 s each on 16 vCPUs (AMD EPYC, Intel Xeon)."]}